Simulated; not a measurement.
{"formula": "Cu2CdSnTe3Se", "space_group": "Cm", "property": "Pockels effect", "method": {"name": "r²SCAN perturbation theory for χ⁽²⁾, the Raman tensors and the Born charges, and r²SCAN+rVV10 finite displacements for the vibrations at Γ, in a clamped cell at 0 K and at low optical frequency", "program": "The DFT code, with our own scripts for combining those by Veithen, Gonze and Ghosez's formula", "known_error": "The error of these figures isn't known, since our tests against measurement counted no such run."}, "notes": ["Copper's filled 3d levels lie too high in r²SCAN, which often makes the gap far too narrow, so the electrons' response may be several times too large.", "Where a cation has a lone pair, as Pb, Bi and Sn can, r²SCAN can greatly overstate the polar distortion, as it did in PbTiO₃ and Sn₂P₂S₆.", "The remaining notes are on the crystal's structure and ground state.", "r²SCAN+rVV10 puts Cu's and Ag's filled d levels too high, so such a compound's gap is typically 0.6 to 1.1 eV too narrow, and can close.", "With spin–orbit coupling a gap in r²SCAN+rVV10 is usually too narrow, so it needn't be nearer the real one than the gap without."], "caution": "Some of these results are doubtful; see the notes after them.", "values": {"largest_r_pm_per_V": null, "largest_n3r_pm_per_V": null, "largest_n3r_over_the_permittivity_along_the_field_pm_per_V": null}, "structure": {"cell": {"a": 8.645, "b": 8.661, "c": 7.406, "beta": 125.35}, "sites": [["Cu", "4b", 0, 0.2374, 0], ["Cd", "2a", 0.4826, 0, 0.478], ["Sn", "2a", 0.0055, 0, 0.483], ["Te", "2a", 0.6099, 0, 0.2022], ["Te", "4b", 0.1379, 0.2489, 0.7732], ["Se", "2a", 0.1045, 0, 0.2104]], "relaxed_in": "r²SCAN+rVV10", "starting_structure": "a calculated one from the Open Quantum Materials Database"}, "ground_state": {"method": "r²SCAN+rVV10", "program": "dft", "energy_above_hull_meV_per_atom": 25, "magnetic_order": "none"}, "notes_on_the_results": {"notes": ["This run failed a check, so its figures are only in these notes, as calculated, and aren't given as values. In r²SCAN+rVV10 the gap is only 0.11 eV, under our limit of 0.3 eV, below which a response of third order may be far off. In r²SCAN+rVV10 the least direct gap is only 0.14 eV, under our limit of 0.7 eV, below which a response of third order depends strongly on the gap, and may not be converged. In r²SCAN+rVV10 the least direct gap is only 0.14 eV, under our limit of 0.3 eV, below which the response to a field may not be converged.", "The electrons' response keeps r²SCAN's own gap, which is about 0.2 eV on its k-mesh, though a mesh can miss the band edges. The cell is clamped, as above its acoustic resonances, so the part that a piezoelectric strain adds is left out.", "r in pm/V, with its electrons' and its ions' parts in brackets, and x along a, y along b and z normal to both: r₁₃ = +32.6 (+31.2, +1.43), r₅₁ = +25.6 (+26.8, −1.18), r₃₃ = +20.1 (+19.4, +0.69), r₅₃ = +14.5 (+13.8, +0.78), r₃₁ = +12.1 (+12.1, 0.00), r₄₂ = −9.93 (−9.13, −0.79), and the other independent entries are smaller.", "The largest coefficient for any polarisation of the light and direction of the field is 51.7 pm/V, for light polarised at θ = 46° from z and φ = 0° from x, and a field at θ = 37° from z and φ = 0° from x. The clamped permittivity along that field is 16.9.", "Of that coefficient, taken as positive, the electrons give +51.2 pm/V and the ions +0.55. The ions' largest parts come from the vibrations at 43 cm⁻¹ (+1.16 pm/V, with its kinetic energy 39% on Te, 27% on Cd and 21% on Cu), 180 cm⁻¹ (−0.75 pm/V, with 58% on Se and 21% on Cd) and 130 cm⁻¹ (−0.53 pm/V, with 51% on Cu, 26% on Cd and 20% on Te).", "The electrons' refractive index n at low frequency is 3.719 for light polarised at θ = 79° from z and φ = 0° from x; 3.770 along b; 4.008 at θ = 11° from z and φ = 180° from x (x lies along a, and z is normal to a and b). A field E changes the refractive index n by −n³rE/2.", "The product n³r reaches 2865 pm/V, for about the same light and field as r.", "The ratio of n³r to the clamped permittivity along the field reaches 171 pm/V, for about the same light and field as r.", "Spin–orbit coupling, which this response leaves out, closes the crystal's calculated gap, and if it closes the real one these values don't hold."]}, "run_times": {"this_property": ["r²SCAN DFPT Raman tensors and χ⁽²⁾ with their ground state (8 atoms, 48 k-points, 384-point k-mesh for the density and further k-points of its own for the field's response): 71 min on 16 vCPUs (AMD EPYC).", "r²SCAN+rVV10 finite-difference Γ-point phonons with their ground state (8 atoms, 180 k-points): 5.0 min on 16 vCPUs (AMD EPYC).", "r²SCAN DFPT permittivity and Born charges with their ground state (8 atoms, 180 k-points, 1,210-point k-mesh for the density and further k-points of its own for the field's response): 4.1 min on 16 vCPUs (AMD EPYC).", "Together these used 21 vCPU-hours."]}}